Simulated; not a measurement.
{"formula": "Ba2RhPtGe", "space_group": "P4/nmm", "property": "plasma frequency and Fermi velocity", "method": {"name": "r²SCAN", "program": "The DFT code and BoltzTraP2 26.3.1", "known_error": "In our tests on 28 metals, its plasma frequencies missed the measured ones by 13% in the median and were mostly too high, most of all in the magnets Fe and FeSn, at 1.7 and 2.6 times the measured."}, "notes": ["BoltzTraP2 interpolated the bands from 198 irreducible k-points. The sums over the Fermi surface are at 300 K, without spin–orbit coupling. The plasma frequency is Drude's, unscreened. All electrons are taken to have one mean free path λ, which isn't calculated. Correlations that make electrons heavier are left out."], "values": {"plasma_frequency_eV": 2.34, "rms_fermi_velocity_1e5_m_per_s": 4.14, "resistivity_times_mean_free_path_1e-16_ohm_m2": 38.6, "lowest_plasma_frequency_eV": 1.14, "highest_plasma_frequency_eV": 2.75, "resistivity_times_mean_free_path_along_best_axis_1e-16_ohm_m2": 28.0, "resistivity_times_mean_free_path_along_worst_axis_1e-16_ohm_m2": 155}, "structure": {"origin_choice": 2, "cell": {"a": 4.353, "c": 15.237}, "sites": [["Ba", "2c", 0.25, 0.25, 0.1787], ["Ba", "2c", 0.25, 0.25, 0.5961], ["Rh", "2a", 0.75, 0.25, 0], ["Pt", "2c", 0.25, 0.25, 0.3825], ["Ge", "2c", 0.25, 0.25, 0.9201]], "relaxed_in": "r²SCAN", "starting_structure": "a calculated one from the Alexandria database"}, "ground_state": {"method": "r²SCAN", "program": "dft", "energy_above_hull_meV_per_atom": 30, "magnetic_order": "none"}, "notes_on_the_results": {"notes": ["The plasma frequency is 2.75 eV in the ab plane and 1.14 along c, with a root mean square of 2.34. On their own k-mesh, these sums have 0.35 states per eV and atom at the Fermi level.", "The resistivity times λ is 28.0 × 10⁻¹⁶ Ω m² in the ab plane and 155 along c, with a harmonic mean of 38.6."]}, "run_times": {"this_property": ["r²SCAN single point with band energies (10 atoms, 243 k-points, bands at 40 k-points): 21 s on 4 vCPUs (AMD EPYC).", "r²SCAN single point with band energies, 4 runs (10 atoms, 243 k-points): from 11 s (bands at 84 k-points) to 24 s (bands at 320 k-points) on 16 vCPUs (AMD EPYC), summing to 70 s.", "BoltzTraP2, band interpolation and Boltzmann transport, 3 runs (10 atoms, 4 bands): from 3 s (40 irreducible k-points) to 3 s (198 irreducible k-points) on 4 vCPUs (AMD EPYC), summing to 9 s.", "Together these used 21 vCPU-minutes."]}}